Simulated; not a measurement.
{"formula": "PrEr3S6", "space_group": "P2_1/m", "property": "band gap", "method": {"name": "HSE06, without phonons or spin–orbit coupling", "program": "our DFT code", "known_error": "In our tests on six semiconductors with 4f electrons in the core, HSE06's gap was narrower than the measured one, mostly an edge of absorption, by 0.35 eV on average and by up to 0.6."}, "notes": ["Real 4f levels can lie within the gap, and absorb light below it.", "The remaining notes are on the crystal's structure and ground state.", "Pr and Er are calculated as trivalent, with their 4f electrons held in the core, so those moments and levels are left out. Their PAW files are pslibrary's, regenerated with an added f projector that was set by agreement with VASP."], "structure": {"cell": {"a": 11.01, "b": 3.964, "c": 11.282, "beta": 108.86}, "sites": [["Pr", "2e", 0.0501, 0.25, 0.1959], ["Er", "2e", 0.1616, 0.25, 0.5874], ["Er", "2e", 0.4428, 0.25, 0.3331], ["Er", "2e", 0.6795, 0.25, 0.0017], ["S", "2e", 0.1202, 0.25, 0.9637], ["S", "2e", 0.3938, 0.25, 0.5575], ["S", "2e", 0.4778, 0.25, 0.1115], ["S", "2e", 0.7321, 0.25, 0.7711], ["S", "2e", 0.8017, 0.25, 0.2514], ["S", "2e", 0.9181, 0.25, 0.5922]], "relaxed_in": "r²SCAN", "starting_structure": "a calculated one from the Materials Project"}, "values": {"band_gap_eV": 1.78, "gap_type": "direct", "valence_top_at": "Γ", "conduction_bottom_at": "Γ", "least_direct_gap_eV": 1.78}, "ground_state": {"method": "r²SCAN", "program": "our DFT code", "energy_above_hull_meV_per_atom": 0, "band_gap_eV": 1.31, "magnetic_order_without_4f_moments": "none"}, "run_times": {"this_property": ["Our DFT code, HSE06 single point with band energies (20 atoms, 48 k-points, bands at 2 k-points): 3.9 min on 32 vCPUs (AMD EPYC)."]}}